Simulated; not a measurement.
{"step": "CuI* → Cu* + I*", "face": "θ-CuAl₂(101)", "about": "Part of a network of reactions for the thermal atomic layer deposition of CuAl2 on itself. The slab was cut from the crystal at rev-vdW-DF2's lattice (a = 6.044, c = 4.870 Å), and is 6.3 Å thick, with its lowest 42% of atoms held and Al and Cu outermost. In rev-vdW-DF2 its surface energy is 20% above that of the lowest face that was tried, (001), at chemical potentials midway between those of the film's equilibria with its two neighbouring solids. In rev-vdW-DF2's tests of this slab with Cl, CO and an adatom, a finer k-mesh than the energies' moved an energy of adsorption by up to 0.03 eV (2.5%), a wider cell (where the site was the same) by 0.01 eV (1.1%), and more held layers by 0.11 eV (10.4%), where the percentages are of those energies' mean size. By rev-vdW-DF2's static energies this ending would take up more Al even at the film's Al-poor limit, so a lone fragment here binds to a face that would probably be partly covered. The film is taken to be this form of the crystal, though it may grow in another, or be amorphous.", "method": "Plane-wave PAW DFT in our DFT code. rev-vdW-DF2 made the structures and vibrations, from starts that learned potentials proposed, and r²SCAN+rVV10, optB88-vdW and RPBE are single points on those structures. optB88-vdW is close kin to rev-vdW-DF2, so their agreement shows little, and RPBE has no dispersion, so it binds large fragments too weakly. A star marks what is adsorbed. Each fragment is alone in its cell on a clean face, where a film that grows is crowded and rough. Energies are electronic, with no zero-point energy unless they say so. The slab is Al48Cu24, with its lowest 30 atoms held, in a cell of 1.41 nm² by 22.5 Å, with a dipole correction. Its k-mesh is 2×2 shifted for structures and 3×3 shifted for energies, which are extrapolated from a Gaussian smearing of 0.2 eV. Each energy had a search for lower electronic states. rev-vdW-DF2's also tested for a magnet, and the other methods have spin only where it found one. Wavenumbers are with the slab held still, so by the reduced mass the stretch of a bond to one of its atoms is too low, by up to about half where that atom is much the lighter. Reactants and products are each at their lowest found, and apart, from runs that aren't among those timed here. For a metal complex that any cycle doses, a whole silane, H2, O2, O3 and N2O, that is only among the forms in which it lands from the gas. Free molecules and solids were relaxed in rev-vdW-DF2 too, in cells and meshes of their own, and each method has one cutoff for them and the slab. Atoms count as bonded within 1.22 times the sum of their covalent radii plus 0.1 Å, and hollows of different stacking aren't told apart.", "search": "The learned potential PET-MAD began 18 scans and 40 guesses with the bonds half made, and refined the lowest, which it also tried at 24 other places. Another learned potential climbed from 32 copies of the lowest tops. DFT tried 1 of the lowest paths, and a lower one may exist. Moves between sites and conformers are taken to be faster than the step. One calculator jumped between all these structures, which is the likely cause of any warning on its trajectory's energy.", "known_errors": ["Against 15 barriers of small molecules on Ru, Rh, Ir and NiAl, derived from measurements (three are those of functionals that match molecular beams, one of them RPBE), the mean absolute error was 0.41 eV (46% of the mean size) in rev-vdW-DF2, 0.50 (55%) in r²SCAN+rVV10, 0.35 (39%) in optB88-vdW and 0.16 (18%) in RPBE. On average rev-vdW-DF2 put the 7 from the gas 0.56 eV (77%) too low, the 5 splittings on the surface 0.29 eV (31%) too low and the 3 recombinations 0.28 eV (22%) too high. In rev-vdW-DF2, 29 differences between them of over 0.2 eV (0.87 on average) were 58% off, and 86% had the right sign. So rev-vdW-DF2 missed our pass mark (0.2 eV and 25%, with differences under 50% off and 85% right in sign). RPBE met it. Trends between faces are barely tested. No measured case had a halogen, a precursor or a large ligand, or was on Mo or a silicide.", "In all 26 whole reactions that were checked against tabulated enthalpies (of metal halides, carbonyls and RuO₄), all four methods put the way from the gaseous precursor to the film too far uphill, by a mean 1.6 to 1.9 eV a molecule (47% to 57% of the mean size). Their spread doesn't show this error, and how it's shared among the steps is unknown.", "A random 162 steps were searched again on PET-MAD alone, about three times as hard and from another seed. In rev-vdW-DF2 its top was over 0.1 eV lower (about 14% of a typical barrier) in 24, and that much higher in 11. Only 10 of the lower ones were converged saddles that lead to the products, and those were at most 0.5 eV lower.", "As a test of the program alone, VASP made r²SCAN+rVV10 single points on the same structures for 1099 steps of smaller fragments without spin. Its barriers differed from our DFT code's by a mean 0.004 eV (0.6% of their mean size), and by at most 0.03."], "outcome": "The top is a saddle that was converged on DFT's forces, with a negative curvature along its mode. DFT relaxations from its two sides gave the structures before and after it. Those could stop at 0.05 eV/Å, so either may be a shelf and no true minimum.", "top_above_the_reactants_eV": {"rev-vdW-DF2": 0.03, "r²SCAN+rVV10": 0.05, "optB88-vdW": 0.02, "RPBE": 0.03, "range": "0.03 eV, of values near zero (0.03 eV without RPBE)"}, "top_above_the_free_molecule_eV": {"rev-vdW-DF2": -3.26, "r²SCAN+rVV10": -3.8, "optB88-vdW": -3.22, "RPBE": -2.52, "range": "1.28 eV, 40% of their mean size (0.58 eV without RPBE)", "signs": "agree"}, "reaction_energy_eV": {"rev-vdW-DF2": -0.1, "r²SCAN+rVV10": -0.11, "optB88-vdW": -0.11, "RPBE": -0.14, "range": "0.04 eV, 35% of their mean size (0.01 eV without RPBE)", "signs": "agree"}, "rates": {"about": "By transition-state theory, at kT/h over the highest in free energy of the top and the two sides, with no tunnelling, diffusion or count of equivalent paths. Where two fragments meet, a constant is per site, and is to be multiplied by both coverages. The adsorbate's atoms vibrate harmonically on a rigid slab, with imaginary modes and those under 50 cm⁻¹ raised to that, which understates the entropy of what is loosely bound.", "°C": [200, 300, 400], "forward": {"rev-vdW-DF2_zero_point_change_to_the_top_eV": 0.0, "rev-vdW-DF2_prefactor_over_the_top_at_300_°C_per_s": "1.2e+12", "log10_rate_constant_per_s": {"rev-vdW-DF2": [11.8, 11.8, 11.9], "r²SCAN+rVV10": [11.6, 11.7, 11.7], "optB88-vdW": [11.9, 11.9, 12.0], "RPBE": [11.8, 11.9, 11.9], "range": [0.3, 0.2, 0.3], "range_without_RPBE": [0.3, 0.2, 0.3]}}, "backward": {"rev-vdW-DF2_zero_point_change_to_the_top_eV": 0.0, "rev-vdW-DF2_prefactor_over_the_top_at_300_°C_per_s": "1.7e+12", "log10_rate_constant_per_s": {"rev-vdW-DF2": [10.9, 11.1, 11.3], "r²SCAN+rVV10": [10.6, 10.9, 11.1], "optB88-vdW": [10.9, 11.1, 11.3], "RPBE": [10.5, 10.8, 11.0], "range": [0.4, 0.3, 0.3], "range_without_RPBE": [0.3, 0.2, 0.2]}}, "from_the_gas": {"about": "Of an ideal gas that is trapped at every collision, and then either leaves or takes this step, on 15 sites a nm².", "collisions_per_site_and_s_at_10_Pa": [5900.0, 5300.0, 4900.0], "log10_chance_per_collision": {"rev-vdW-DF2": [0.0, 0.0, 0.0], "r²SCAN+rVV10": [0.0, 0.0, 0.0], "optB88-vdW": [0.0, 0.0, 0.0], "RPBE": [0.0, 0.0, 0.0], "range": [0.0, 0.0, 0.0], "range_without_RPBE": [0.0, 0.0, 0.0]}}}, "in_rev-vdW-DF2": {"apart": {"CuI*": "Cu to 5 Al and 1 Cu; I to 1 Al", "Cu*": "Cu to 5 Al and 1 Cu", "I*": "I to 1 Al and 1 Cu"}, "along_the_path": {"before": {"eV_against_the_top_on_the_structures_mesh": -0.04, "parting_Cu1–I2_Å": 2.73, "bonded": "Cu to 5 Al and 1 Cu; I to 1 Al and 1 Cu"}, "top": {"eV_against_the_top_on_the_structures_mesh": 0.0, "parting_Cu1–I2_Å": 3.33, "bonded": "Cu to 5 Al and 1 Cu; I to 1 Al and 1 Cu"}, "after": {"eV_against_the_top_on_the_structures_mesh": -0.04, "parting_Cu1–I2_Å": 4.07, "bonded": "Cu to 5 Al and 1 Cu; I to 1 Al and 1 Cu"}}, "at_the_top": {"bonds_to_the_slab_Å": {"Cu1–Al(s)": [2.37, 2.54, 2.58, 2.6, 2.64], "Cu1–Cu(s)": [2.54], "I2–Al(s)": [2.67], "I2–Cu(s)": [2.78]}, "bader_charge_e": -1.5, "bader_charges_e": {"Cu1": -0.95, "I2": -0.55}, "work_function_eV": {"clean": 4.6, "with_it": 4.61}, "d_band_centre_of_the_bonded_atoms_when_clean_eV": -3.3, "largest_move_of_a_slab_atom_Å": 0.24, "wavenumbers_cm-1": "16i 50 102 111 123 162", "structure_Å": "Cu1 0.00 0.00 0.22; I2 -1.12 -2.43 2.20; Al(s) 0.41 0.50 -2.05; Al(s) -1.65 1.85 -0.54; Al(s) 1.48 -1.95 -0.75; Cu(s) 2.47 0.33 -0.26; Al(s) 1.04 2.35 0.07; Al(s) -2.11 -1.40 -0.05; Cu(s) -0.53 -3.60 -0.25"}}, "run_times": ["a search for a fragment's poses with the learned potential PET-MAD (74 atoms): 469 s on 16 vCPUs (Intel Xeon).", "a search for a step's saddles with the learned potential PET-MAD (74 atoms): 512 s on 16 vCPUs (Intel Xeon).", "rev-vdW-DF2 search for a saddle and its ends in our DFT code, with the learned potential PET-MAD choosing the steps (74 atoms): 321 s on 16 vCPUs (Intel Xeon).", "rev-vdW-DF2 relaxation of a slab in our DFT code (72 atoms): 53 s on 16 vCPUs (Intel Xeon).", "rev-vdW-DF2 single point on a slab in our DFT code, with a search for lower electronic states, 3 runs (72 to 74 atoms): 18 to 296 s each on 16 vCPUs (AMD EPYC, Intel Xeon).", "r²SCAN+rVV10 single point on a slab in our DFT code, with a search for lower electronic states, 2 runs (72 to 74 atoms): 111 to 152 s each on 16 vCPUs (AMD EPYC, Intel Xeon).", "optB88-vdW single point on a slab in our DFT code, with a search for lower electronic states, 2 runs (72 to 74 atoms): 28 to 81 s each on 16 vCPUs (AMD EPYC, Intel Xeon).", "RPBE single point on a slab in our DFT code, with a search for lower electronic states, 2 runs (72 to 74 atoms): 21 to 35 s each on 16 vCPUs (AMD EPYC).", "searches for saddles and their ends with a learned potential, and not DFT (74 atoms): 5 s on one shared H100.", "rev-vdW-DF2 force constants of an adsorbate by finite differences in our DFT code (74 atoms): 216 s on 16 vCPUs (AMD EPYC)."]}